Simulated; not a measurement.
{"formula": "GdNi5Si3", "space_group": "Pnma", "property": "electric field gradients and quadrupole couplings", "method": {"name": "r²SCAN", "program": "our DFT code", "known_error": "In our tests on 74 crystals, none a known magnet or with a U, 83 quadrupole couplings lay typically 10% from the measured ones, but small ones can be far off, and in four salts with nearly degenerate d orbitals Fe's Mössbauer splittings were mostly 1.6 to 3 times too large."}, "notes": ["The gradients are for atoms at rest. Vzz is the tensor's principal value of largest size. A coupling is the size of eQVzz/h, for the isotope's tabulated quadrupole moment Q (Stone, IAEA, INDC(NDS)-0833, 2021). A site's number counts its element's sites in the structure's order.", "Spin–orbit coupling is left out, which can move the gradients at and beside Gd. In our tests it moved some heavy elements' by next to nothing, and Bi's in Bi₂Se₃ by over half.", "The gradient at Gd is less sure than the known error says: in our tests on three metals, Gd's was 0.4 to 1.6 times the measured one.", "The gradients are those of the magnetic state, whose order, uneven filling of the orbitals or slight distortion can give a site a gradient or an asymmetry that the structure's symmetry forbids. Where it makes a site's atoms differ, the largest is given. An NQR line leaves out the hyperfine field of that order, which would split it.", "The remaining notes are on the crystal's structure and ground state.", "r²SCAN can choose the wrong magnetic order in a metal."], "caution": "Some of these results are doubtful; see the notes after them.", "structure": {"cell": {"a": 18.652, "b": 3.78, "c": 6.581}, "sites": [["Gd", "4c", 0.1436, 0.25, 0.1233], ["Ni", "4c", 0.0157, 0.25, 0.3872], ["Ni", "4c", 0.1152, 0.25, 0.6448], ["Ni", "4c", 0.293, 0.25, 0.9306], ["Ni", "4c", 0.3009, 0.25, 0.3132], ["Ni", "4c", 0.4946, 0.25, 0.6359], ["Si", "4c", 0.2368, 0.25, 0.6211], ["Si", "4c", 0.4138, 0.25, 0.9236], ["Si", "4c", 0.427, 0.25, 0.3423]], "relaxed_in": "r²SCAN", "starting_structure": "a calculated one from the Open Quantum Materials Database"}, "values": {"sites": {"Gd": {"Vzz_1e21_V_per_m2": 4.8, "asymmetry": 0.09, "Vzz_axis": "at 73° to its shortest bond (to Si)", "isotope": "155Gd", "quadrupole_coupling_size_MHz": 147, "highest_NQR_line_MHz": 73.8}, "Ni1": {"Vzz_1e21_V_per_m2": 1.82, "asymmetry": 0.23, "isotope": "61Ni", "quadrupole_coupling_size_MHz": 7.12, "highest_NQR_line_MHz": 3.59}, "Ni2": {"Vzz_1e21_V_per_m2": -1.62, "asymmetry": 0.37, "isotope": "61Ni", "quadrupole_coupling_size_MHz": 6.34, "highest_NQR_line_MHz": 3.24}, "Ni3": {"Vzz_1e21_V_per_m2": -2.78, "asymmetry": 0.48, "isotope": "61Ni", "quadrupole_coupling_size_MHz": 10.9, "highest_NQR_line_MHz": 5.65}, "Ni4": {"Vzz_1e21_V_per_m2": -2.25, "asymmetry": 0.02, "isotope": "61Ni", "quadrupole_coupling_size_MHz": 8.83, "highest_NQR_line_MHz": 4.41}, "Ni5": {"Vzz_1e21_V_per_m2": -1.75, "asymmetry": 0.92, "isotope": "61Ni", "quadrupole_coupling_size_MHz": 6.84, "highest_NQR_line_MHz": 3.87}, "Si1": {"Vzz_1e21_V_per_m2": 0.47, "asymmetry": 0.58}, "Si2": {"Vzz_1e21_V_per_m2": 3.38, "asymmetry": 0.64}, "Si3": {"Vzz_1e21_V_per_m2": -2.03, "asymmetry": 0.71}}}, "ground_state": {"method": "r²SCAN", "program": "our DFT code", "energy_above_hull_meV_per_atom": 0, "magnetic_order": "antiferromagnetic", "kind_of_order_is_decided_in_this_method": false}, "notes_on_the_results": {"notes": ["Among the atoms of Gd, Vzz lies along 2 different directions.", "The gradient at Ni1, Ni2, Ni3, Ni4 and Ni5 is less sure than the known error says. In our repeats of gradients over 0.3 × 10²¹ V/m² that passed our other checks, our DFT code's and VASP's sizes differed by over a quarter at 17 of 48 sites of Ni and 12 of 44 of Ir, against 4% of all others.", "At Ni1, Ni2, Ni3, Ni4, Ni5, Si1, Si2 and Si3, a coarser mesh of k-points may change the gradient by up to a quarter, or by 0.04 × 10²¹ V/m² where it is small.", "Where the asymmetry is near 1, Vzz's sign and axis say little.", "The remaining notes are on the crystal's structure and ground state.", "The magnetic order is undecided, since the lowest states are too close to rank with confidence."]}, "run_times": {"this_property": ["Our DFT code, r²SCAN single point with electric field gradients, 2 runs (36 atoms, spin-polarised): 4.8 min (140 k-points) and 7.2 min (216 k-points) on 16 vCPUs."]}}